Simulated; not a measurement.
{"formula": "MnGaTaO6", "space_group": "P4_2nm", "property": "band gap and magnetic moments under pressure", "method": {"name": "r²SCAN+U (U = 1.7 eV on Mn), from cells of slightly less and more volume with the shape and atoms relaxed, at 0 K", "program": "dft", "known_error": "In our tests of r²SCAN on nine mostly stiff crystals without moments, the gap's dE/d ln V was on average 1.0 eV from the measured one and its dE/dP 7 meV per GPa, though a soft crystal's error per GPa can be many times that, and those tests say nothing of a magnet's slopes."}, "notes": ["The slopes leave out spin–orbit coupling, which can change them.", "The remaining notes are on the crystal's structure and ground state.", "In our tests on oxides, the gap in r²SCAN with a U missed measured ones by 0.5 eV on average, and was about as often too wide as too narrow.", "r²SCAN+U can choose the wrong magnetic order, or give one to a crystal that really has none."], "values": {"gap_slope_with_pressure_meV_per_GPa": 25.1, "gap_slope_with_log_volume_eV": -5.87, "least_direct_gap_slope_with_log_volume_eV": -5.87, "log_moment_slope_with_log_volume": 0.55, "hydrostatic_bulk_modulus_GPa": 234}, "structure": {"cell": {"a": 4.565, "c": 8.905}, "sites": [["Mn", "2a", 0, 0, 0], ["Ga", "2a", 0, 0, 0.3319], ["Ta", "2a", 0, 0, 0.6653], ["O", "4c", 0.1912, 0.1912, 0.1617], ["O", "4c", 0.1933, 0.1933, 0.8374], ["O", "4c", 0.2044, 0.2044, 0.5012]], "relaxed_in": "r²SCAN+U (U = 1.7 eV on Mn)", "starting_structure": "a calculated one from the Alexandria database"}, "ground_state": {"method": "r²SCAN+U", "program": "dft", "energy_above_hull_meV_per_atom": 26, "band_gap_eV": 1.45, "band_gap_with_spin_orbit_eV": 1.45, "magnetic_order": "antiferromagnetic"}, "notes_on_the_results": {"notes": ["With 2% less and more volume (steps of 0.02 in ln V), and the shape and atoms relaxed, in the same magnetic order, the pressure changes by +4.92 and −4.44 GPa, which is a bulk modulus of 234 GPa. Each 1% of volume changes a by 0.39% and c by 0.23%.", "The r²SCAN+U gap changes by +117 meV when squeezed and by −118 meV when stretched, so dE/d ln V is −5.87 eV and dE/dP is 25.1 meV per GPa.", "The gap stays direct, so the least direct gap has nearly the same slope.", "The integral of the spin density's size, which is 0.38 μB per atom, changes by −1.04% when squeezed and by +1.14% when stretched, so d ln m/d ln V is 0.55."]}, "run_times": {"this_property": ["r²SCAN+U relaxation in a fixed cell, 5 runs (36 atoms, 147 k-points, spin-polarised): from 41 s (2 steps) to 1.8 min (5 steps) on 16 vCPUs, summing to 5.3 min.", "r²SCAN+U single point with band energies, 3 runs (36 atoms, 147 k-points, bands at 31 k-points, spin-polarised): 33 to 57 s each on 16 vCPUs (AMD EPYC), summing to 2.3 min.", "Together these used 2.0 vCPU-hours."]}}